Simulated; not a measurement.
{"title": "A matched pair for the selective deposition of TiO₂: TiCl₄, with Hacac as the inhibitor, on TiN(100) and on TiO₂", "precursor": "TiCl₄ [titanium tetrachloride]", "inhibitor": "Hacac [acetylacetone (enol)]", "co-reactant": "H₂O [water]", "series": ["Selective deposition: TiCl₄ [titanium tetrachloride], after each inhibitor, on two surfaces. The first is bare TiN(100), and the second is amorphous TiO₂ with 4.1 OH per nm²"], "method": "Plane-wave PAW DFT, on periodic slabs. Learned potentials quenched any glass and proposed the poses and paths, and r²SCAN+rVV10 refined the lowest, so it gives the structures, bond lengths and charges. The other functionals' energies are single points on those structures, with hybrids only where the slab has a gap. A lower pose or path may exist, and only a few sorts of first reaction were searched. On a layer those were up to three sorts at what is left of the surface, and one attack on the inhibitor.", "known_errors": "Such calculations failed our test of whether they predict a measured selectivity. A kinetic rule, which we fixed beforehand, turned their energies into a call of growth on one surface, on the other, or with no selectivity. It was right for 22 of 50 published cases (44%), where always saying “no selectivity” is right for 25. Of the 25 selective cases it got 6 and had 3 backwards, and it called 9 of the other 25 selective. Where all the functionals agreed it was right for 19 of 38. On 24 further cases it got 11, as does that same guess. This tests the slabs, the energies and that rule together, and says nothing of any one energy's accuracy. The simpler comparisons of rates that are given here weren't tested themselves, and neither they nor the methods' agreement should be read as a forecast of whether or where a film grows. Each surface is one small, ideal patch, which is taken to stay as it is. A rate is that of the most reactive site that was found, however scarce, so a face with few such sites can seem as reactive as one with many. Steps, grain boundaries, dirt, later reactions, the precursor's decomposition in the gas and the growth of nuclei are left out, so a ratio of first steps' rates isn't a film's selectivity. This method's transition states missed our check against measurements: r²SCAN+rVV10 put 18 of 19, mostly of small molecules on silicon and metals, lower against the gas than experiments do, and was off by 0.38 eV on average (76% of their mean size, or 3.7 decades in a rate at 250 °C), and rev-vdW-DF2 by 0.30 eV (59%). A second check judged r²SCAN+rVV10's mean errors by pass marks that we fixed beforehand. Its measurements are mostly of small molecules, and its desorptions mostly of weakly bound ones, near 200 K. The 55 free-energy barriers to desorption from metals were 22% off, mostly too high, which passes, but is no better than guessing one value for all (rev-vdW-DF2 was 30% off, mostly too low, and misses). Without Au and Ag r²SCAN+rVV10's error is 32%, which would miss. The 31 on bare oxides and graphite were 18% off, which passes (rev-vdW-DF2 was 29% off, and misses). The 20 prefactors of desorption were 1.5 decades off, mostly too high, which only just passes, but is no better than guessing one value for all. The 16 free-energy barriers to a first reaction on metals were 26% off, mostly too low, which misses (rev-vdW-DF2 was 26% off, mostly too low, and misses). The 14 free-energy barriers to a layer's decomposition on metals were 51% off, mostly too high, which misses, and is no better than guessing one value for all (rev-vdW-DF2 was 50% off, and misses). The worst was four times too high, in a perfect layer that left its fragments no free site, and 3 more layers gave no value. The 10 chances that a precursor reacts at a collision were 4.2 decades off, too high in 8, which misses, and is no better than guessing one value for all (rev-vdW-DF2 was 4.0 decades off, too high in 8, and misses). About half of those references are our estimates from the dose that saturates a face, whereas the calculation is for its best site. The 12 chances that H₂ or CH₄ reacts at a collision with a metal were 1.6 decades off, too high in 12, which passes (rev-vdW-DF2 was 1.0 decades off, too high in 10, and passes). The 43 full layers' densities were 27% off, which misses. On metals the outcome was right for 42 of 43 molecules that react on heating, and 18 of 27 that leave whole, which misses. Another 5 of its slowest cases hadn't ended. No rate was checked for a precursor of Mo, Ru or Hf, on a native oxide, or for any precursor on a layer. ", "definitions": "Energies are electronic ones, in eV, with no zero-point term. A binding energy, a top and a reaction energy count from the surface and the molecule apart, and are negative where they lie lower. A reaction's top is its highest saddle, or what stands in for one, and its products may lie higher still. Its barrier is that top above the whole molecule's bound state, as it's given. No barrier was searched between that state and the gas or a path's start, so the desorption barrier is taken as the binding's size. A reaction's values are those of the site where its path was followed, and its product may lie lower at another. A table of the fastest reaction's rates takes each method's own fastest at each temperature. But on a layer each reaction's way in from the gas was followed too, and gives the top where it's the harder step. A layer's loss counts from the intact layer, with any co-reactant apart. It's that of one of the better-held molecules, so a weaker one may go sooner, and the last ones later. A method that has no value for it is given r²SCAN+rVV10's in the fates. Those and the uptakes are a freshly dosed layer's, before any co-reactant. A star marks what is bound to the surface, and ·H a molecule or ligand that has taken up a hydrogen.", "rates": {"about": "Rates are by transition-state theory, from each named method's energies on r²SCAN+rVV10's structures, with a value for each temperature. The spread is the range of the methods' logarithms. rev-vdW-DF2 and optB88-vdW are close kin, so their agreement shows little. Gases are ideal, with their translation, rigid rotation, symmetry number and spin. Calculated vibrations are r²SCAN+rVV10's harmonic ones, of the whole molecule and of the surface's light atoms that it engages. A small imaginary one counts as real, and any under 50 cm⁻¹ is raised to that. Vibrations from the clean face are r²SCAN+rVV10's harmonic ones for the same sort of state without the inhibitor, so they leave out any entropy that crowding takes. Estimated vibrations come from a rule of ours, which turns a gas's rigid motions into soft vibrations and is fitted to calculated ones, so their prefactors are only typical ones. On 919 calculated states, most of them outside that fit, it misses the free energy's thermal part by 12% on average (about 13-fold in a rate at 280 °C), and by far more with bulky ligands, so it's shifted to match a like calculated state where there is one. Every site is taken to cover 0.2 nm², to match the calculated one, to ignore its neighbours and to trap each molecule that strikes it while it's empty. Desorption follows from that by detailed balance. “At once” marks a constant over kT/h, about 10¹³ s⁻¹, where this theory fails and no spread is given. A reaction's rate is how fast an unreacted site is converted for good, if that were its only reaction. A product can fall back until its by-product leaves, or until a further step uses it up, which is assumed to take a second. Only the time that a site spends unreacted is counted, unless a reaction's note says otherwise, so a rate can exceed that step's. A reaction with no barrier, whose product lies below the bound molecule, is taken straight from the gas, with no wait as that molecule, so its rate is an upper limit. A layer's group that leaves as a molecule counts as lost only once it's in the gas. An H atom that splits off an arriving molecule on a metal is assumed not to return. The rate includes the wait for a molecule, so it can't exceed the collisions, and methods that all reach that limit may still differ on the barrier. Tunnelling, other conformers and a weakly bound molecule's free gliding are left out, so the spread isn't the whole error. These are single steps on an ideal face, and not rates of growth.", "celsius": [150, 250, 350], "pressures_Pa": {"precursor": 10, "inhibitor": 100, "co-reactant": 100}}, "surfaces": {"TiN(100)": {"is": "bare TiN(100)", "work_function_eV": {"r²SCAN+rVV10": 2.79}}, "TiO₂": {"is": "amorphous TiO₂ with 4.1 OH per nm²", "note": "This is one patch of 1.5 nm² of one glass, whose sites differ from each other and from other patches'. It has a hollow about 5 Å deep. In r²SCAN+rVV10 its three water molecules gain 1.35, 1.05 and 0.44 eV in turn, so the last is too weakly bound to stay even in moist air, and the second would probably desorb in a hot, dry reactor.", "slab's_band_edges_from_the_vacuum_eV": {"r²SCAN+rVV10": {"highest_filled": -7.82, "lowest_empty": -4.6}, "HSE06-D3(BJ)": {"highest_filled": -8.55, "lowest_empty": -4.15}}}}, "precursor_on_the_clean_surfaces": {"TiN(100)": {"whole_molecule": {"held_by": "1 bond between its Ti and the face's N and 4 bonds between its Cl and the face's Ti", "shortest_distances_Å": {"its Ti to the face's N": 1.95, "its Cl to the face's Ti": 2.5}, "its_most_stretched_bond": "Ti–Cl, by 10%", "bader_charge_of_the_bound_molecule_e": -0.97, "binding_energy_eV": {"r²SCAN+rVV10": -4.39, "rev-vdW-DF2": -3.84, "optB88-vdW": -4.01, "spread": "0.55 eV (13%)"}, "vibrations": "calculated", "desorption": {"log10_prefactor_per_second_at_250_C": 18.5, "log10_rate_constant_per_second": {"r²SCAN+rVV10": [-32.5, -22.7, -16.1], "rev-vdW-DF2": [-25.9, -17.4, -11.7], "optB88-vdW": [-27.9, -19.0, -13.0], "spread": [6.6]}}}, "fastest_reaction_by_r²SCAN+rVV10_at_250_C": {"equation": "TiCl₄ → TiCl₃* + Cl*", "doubts": ["Some of these results are doubtful; see the notes after them."], "sort": "scission of its Ti–Cl bond", "lengths_at_its_top_Å": {"Ti–Cl, parting": 3.87}, "bader_charge_of_the_gas's_atoms_at_its_end_e": -1.14, "reaction_energy_eV": {"r²SCAN+rVV10": -3.37, "rev-vdW-DF2": -2.76, "optB88-vdW": -2.97, "spread": "0.61 eV (18%)"}, "vibrations": "calculated", "log10_prefactor_per_second_at_250_C": 13.4, "notes_on_the_results": {"doubts": ["By r²SCAN+rVV10 at 250 °C its product mostly falls back, so its rate rests on the assumed further step, and would be higher if that is quicker."]}}}, "TiO₂": {"cell": "1.46 nm², 117 atoms before the gas, 1×1 k-points and 540 eV", "doubts": ["Some of these results are doubtful; see the notes after them."], "whole_molecule": {"held_by": "2 bonds between its Ti and the face's O and 1 bond between its Cl and the face's Ti", "shortest_distances_Å": {"its Ti to the face's O": 2.02, "its Cl to the face's Ti": 2.48}, "its_most_stretched_bond": "Ti–Cl, by 22%", "bader_charge_of_the_bound_molecule_e": -0.09, "binding_energy_eV": {"r²SCAN+rVV10": -1.56, "rev-vdW-DF2": -1.23, "optB88-vdW": -1.43, "HSE06-D3(BJ)": -1.8, "ωB97M-V": -1.59, "spread": "0.57 eV (37%)"}, "vibrations": "calculated", "desorption": {"log10_prefactor_per_second_at_250_C": 17.6, "log10_rate_constant_per_second": {"r²SCAN+rVV10": [0.4, 3.7, 6.0], "rev-vdW-DF2": [7.0, 8.7], "optB88-vdW": [2.0, 5.0, 7.0], "HSE06-D3(BJ)": [-2.4, 1.4, 4.0], "ωB97M-V": [0.1, 3.5, 5.7]}}}, "fastest_reaction_by_r²SCAN+rVV10_at_250_C": {"equation": "O–H* + TiCl₄ → O–TiCl₃* + HCl", "doubts": ["Some of these results are doubtful; see the notes after them."], "sort": "exchange of its Cl with the face's O–H", "lengths_at_its_top_Å": {"O–H, parting": 1.33, "H–Cl, forming": 1.46, "Ti–O, forming": 1.98}, "reaction_energy_with_the_by_product_in_the_gas_eV": {"r²SCAN+rVV10": -0.79, "rev-vdW-DF2": -0.64, "HSE06-D3(BJ)": -1.06, "ωB97M-V": -0.86}, "desorption_barrier_of_the_by_product_eV": {"r²SCAN+rVV10": 0.48, "rev-vdW-DF2": 0.38, "optB88-vdW": 0.49, "HSE06-D3(BJ)": 0.46, "ωB97M-V": 0.47, "spread": "0.11 eV (23%)"}, "vibrations": "calculated", "log10_prefactor_per_second_at_250_C": 13.1, "notes_on_the_results": {"doubts": ["One of its bonds parts where no saddle was located, so its saddle is that of another stage."]}}, "other_reactions": [{"equation": "TiCl₄ → TiCl₃* + Cl*", "r²SCAN+rVV10": {"reaction_energy_eV": -1.22}, "notes_on_the_results": {"doubts": ["At 250 °C its product mostly falls back."]}}], "notes_on_the_results": {"doubts": ["The bound molecule has a bond far longer than in the gas (Ti–Cl, by 22%), so it's only loosely called whole."]}}}, "inhibitor_on_the_clean_surfaces": {"TiN(100)": {"whole_molecule": {"held_by": "2 bonds between its O and the face's Ti and 1 bond between its C and the face's Ti", "shortest_distances_Å": {"its O to the face's Ti": 1.99, "its C to the face's Ti": 2.27}, "its_most_stretched_bond": "C–O, by 14%", "bader_charge_of_the_bound_molecule_e": -1.17, "binding_energy_eV": {"r²SCAN+rVV10": -2.19, "rev-vdW-DF2": -1.7, "optB88-vdW": -1.95, "spread": "0.49 eV (22%)"}, "vibrations": "calculated", "desorption": {"log10_prefactor_per_second_at_250_C": 19.9, "log10_rate_constant_per_second": {"r²SCAN+rVV10": [-0.6, 2.7], "rev-vdW-DF2": [0.3, 4.1, 6.6], "optB88-vdW": [-2.6, 1.8, 4.7]}}}, "fastest_reaction_by_r²SCAN+rVV10_at_250_C": {"equation": "Hacac → acac* + H*, by O–H scission, with the H going to the face's N", "doubts": ["Some of these results are doubtful; see the notes after them."], "sort": "scission of its O–H bond at the face's N", "lengths_at_its_top_Å": {"O–H, parting": 1.14, "H–N, forming": 1.37}, "bader_charge_of_the_gas's_atoms_at_its_end_e": -0.5, "reaction_energy_eV": {"r²SCAN+rVV10": -1.64, "rev-vdW-DF2": -1.25, "optB88-vdW": -1.45, "spread": "0.39 eV (24%)"}, "vibrations": "calculated", "log10_prefactor_per_second_at_250_C": 14.4, "notes_on_the_results": {"doubts": ["By r²SCAN+rVV10 at 250 °C its H could return within a second, so its rate holds only if that H is carried off."]}}, "other_reactions": [{"equation": "Hacac → C₅H₇O₂* + H*, by C–H scission, with the H going to the face's N", "r²SCAN+rVV10": {"reaction_energy_eV": -1.25}, "notes_on_the_results": {"doubts": ["At 250 °C its product mostly falls back."]}}]}, "TiO₂": {"cell": "1.46 nm², 117 atoms before the gas, 1×1 k-points and 540 eV", "whole_molecule": {"held_by": "2 bonds between its O and the face's Ti and 1 hydrogen bond between its H and the face's O", "shortest_distances_Å": {"its O to the face's Ti": 2.09, "its H to the face's O": 1.4}, "its_most_stretched_bond": "O–H, by 3%", "bader_charge_of_the_bound_molecule_e": 0.04, "binding_energy_eV": {"r²SCAN+rVV10": -1.24, "rev-vdW-DF2": -0.96, "optB88-vdW": -1.19, "HSE06-D3(BJ)": -1.18, "ωB97M-V": -1.22, "spread": "0.28 eV (23%)"}, "vibrations": "calculated", "desorption": {"log10_prefactor_per_second_at_250_C": 18.5, "log10_rate_constant_per_second": {"r²SCAN+rVV10": [4.7, 7.4, 9.1], "rev-vdW-DF2": [8.1, 10.1, 11.4], "optB88-vdW": [7.9, 9.5], "HSE06-D3(BJ)": [5.5, 8.0, 9.7], "ωB97M-V": [4.9, 7.5, 9.3]}}}, "fastest_reaction_by_r²SCAN+rVV10_at_250_C": {"equation": "OH* + Hacac → acac* + H₂O", "doubts": ["Some of these results are doubtful; see the notes after them."], "sort": "condensation of its O–H with the face's O–H group", "lengths_at_its_top_Å": {"O–H, parting": 1.11, "H–O, forming": 1.31, "Ti–O, forming": 2.32}, "reaction_energy_with_the_by_product_in_the_gas_eV": {"r²SCAN+rVV10": -0.07, "rev-vdW-DF2": 0.06, "optB88-vdW": -0.11, "HSE06-D3(BJ)": -0.06, "ωB97M-V": -0.01, "spread": "0.17 eV"}, "desorption_barrier_of_the_by_product_eV": {"r²SCAN+rVV10": 1.3, "rev-vdW-DF2": 1.12, "optB88-vdW": 1.19, "HSE06-D3(BJ)": 1.22, "ωB97M-V": 1.31, "spread": "0.19 eV (15%)"}, "vibrations": "calculated and estimated", "log10_prefactor_per_second_at_250_C": 12.9, "notes_on_the_results": {"doubts": ["Its rate has the by-product leave before the product takes its settled form. If the two go together, the reaction may last more readily than its rate says, by up to 1.6 decades in r²SCAN+rVV10 at 250 °C."]}}, "other_reactions": [{"equation": "Hacac → acac* + H*, by O–H scission", "r²SCAN+rVV10": {"reaction_energy_eV": -1.39}, "notes_on_the_results": {"doubts": ["No barrier was found.", "At 250 °C its product mostly falls back."]}}]}}, "inhibitor_layers": {"TiN(100)": {"form": "a layer of C₅H₇O₂ from Hacac, held by O–Ti bonds (Hacac → C₅H₇O₂* + ½ H₂)", "doubts": ["Some of these results are doubtful; see the notes after them."], "molecules_in_the_cell": 6, "molecules_per_nm2": 3.4, "height_Å": 5.0, "bonds_to_the_face": {"O–Ti": {"for_each_molecule": 2.0, "mean_Å": 1.98}}, "share_of_the_face_hidden_from_above": 0.95, "widest_opening_from_above_Å": 0.7, "widest_opening_with_one_missing_Å": 2.2, "energy_of_adding_the_first_eV": {"r²SCAN+rVV10": -2.22, "rev-vdW-DF2": -1.87, "optB88-vdW": -2.12, "spread": "0.35 eV (16%)"}, "loss_by_H₂O": {"equation": "C₅H₇O₂* + H₂O → Hacac + OH*", "reaction_energy_with_the_by_product_in_the_gas_eV": {"r²SCAN+rVV10": 0.96, "rev-vdW-DF2": 0.7, "optB88-vdW": 0.96, "spread": "0.26 eV (27%)"}, "vibrations": "calculated", "log10_rate_per_molecule_per_second": {"r²SCAN+rVV10": [-4.0, -0.4, 1.0], "rev-vdW-DF2": [0.4, 2.0, 2.4], "optB88-vdW": [-2.9, -0.4, 1.0], "spread": [2.4, 1.4]}, "notes_on_the_results": {"doubts": ["Its energy rises all the way to its products, with no transition state."]}}, "notes_on_the_results": {"doubts": ["The program warned of the cell with 3 molecules (density in vacuum).", "The program warned of the cell with 4 molecules (density in vacuum).", "The program warned of the cell with 5 molecules (density in vacuum).", "The program warned of the cell with 7 molecules (density in vacuum).", "The program warned of the layer with a hole (density in vacuum)."]}}, "TiO₂": {"form": "a layer of C₅H₇O₂ from Hacac, held by O–Ti bonds, in place of some of the face's OH (Hacac + OH* → C₅H₇O₂* + H₂O)", "doubts": ["Some of these results are doubtful; see the notes after them."], "molecules_in_the_cell": 3, "molecules_per_nm2": 2.0, "height_Å": 3.3, "bonds_to_the_face": {"O–Ti": {"for_each_molecule": 2.0, "mean_Å": 2.01}}, "share_of_the_face_hidden_from_above": 0.64, "widest_opening_from_above_Å": 4.3, "widest_opening_with_one_missing_Å": 6.5, "face's_protons_left_in_the_cell": {"O–H": 3}, "energy_of_adding_the_first_eV": {"r²SCAN+rVV10": -1.05, "rev-vdW-DF2": -0.87, "optB88-vdW": -1.04, "HSE06-D3(BJ)": -1.08, "ωB97M-V": -1.09, "spread": "0.22 eV (21%)"}, "loss_by_heat": {"equation": "C₅H₇O₂* + H* → Hacac", "doubts": ["Some of these results are doubtful; see the notes after them."], "note": "In r²SCAN+rVV10 its top is crossed far faster than this, and the rate is set by the escape of what leaves.", "reaction_energy_with_the_by_product_adsorbed_eV": {"rev-vdW-DF2": 0.27, "optB88-vdW": 0.2, "HSE06-D3(BJ)": 0.27, "ωB97M-V": 0.29}, "reaction_energy_with_the_by_product_in_the_gas_eV": {"r²SCAN+rVV10": 1.89, "rev-vdW-DF2": 1.53, "optB88-vdW": 1.81, "HSE06-D3(BJ)": 1.9, "ωB97M-V": 2.01, "spread": "0.48 eV (25%)"}, "vibrations": "calculated", "log10_rate_per_molecule_per_second": {"r²SCAN+rVV10": [-2.7, 1.3, 4.1], "rev-vdW-DF2": [1.6, 4.8, 7.0], "optB88-vdW": [-1.7, 2.1, 4.7], "HSE06-D3(BJ)": [-2.9, 1.2, 4.0], "ωB97M-V": [-4.1, 0.2, 3.1], "spread": [5.7, 4.6, 3.9]}, "notes_on_the_results": {"doubts": ["A stretch of its way has no located saddle, and a higher one may lie there.", "The layer is crowded, in that its weakest molecule gains 1.0 eV less than a lone one in r²SCAN+rVV10. Any one molecule's loss can relieve that, so a fast loss may only thin the layer."]}}, "loss_by_H₂O": {"equation": "C₅H₇O₂* + H₂O → Hacac + OH*", "doubts": ["Some of these results are doubtful; see the notes after them."], "reaction_energy_with_the_by_product_in_the_gas_eV": {"rev-vdW-DF2": 0.66, "optB88-vdW": 0.88, "HSE06-D3(BJ)": 0.85, "ωB97M-V": 0.9}, "vibrations": "calculated", "log10_rate_per_molecule_per_second": {"r²SCAN+rVV10": [-1.2, 0.4, 1.1], "rev-vdW-DF2": [0.6], "optB88-vdW": [-2.0, -0.1], "HSE06-D3(BJ)": [-1.6, 0.1], "ωB97M-V": [-2.1, -0.3, 0.6]}, "notes_on_the_results": {"doubts": ["The layer is crowded, in that its weakest molecule gains 1.0 eV less than a lone one in r²SCAN+rVV10. Any one molecule's loss can relieve that, so a fast loss may only thin the layer."]}}, "notes_on_the_results": {"doubts": ["Its first molecule's energy is -1.05 eV in r²SCAN+rVV10, where the separate calculation of its reactions on the clean face gave -0.50, at another site or in another pose or cell."]}}}, "precursor_on_a_full_layer": {"TiN(100)": {"cell": "1.78 nm², with 244 atoms in the slab and its layer, 2×2 k-points and a cutoff of 540 eV", "doubts": ["Some of these results are doubtful; see the notes after them."], "whole_molecule": {"held_by": "the charge that it has traded with the surface, with no bond or hydrogen bond, going by distances", "shortest_distances_Å": {"its Cl to an inhibitor's H": 2.71}, "height_of_its_Ti_above_the_undisturbed_layer's_highest_heavy_atom_Å": 3.3, "bader_charge_of_the_bound_molecule_e": -0.59, "binding_energy_eV": {"r²SCAN+rVV10": -1.01, "rev-vdW-DF2": -0.78, "optB88-vdW": -0.98, "spread": "0.23 eV (23%)"}, "vibrations": "estimated", "desorption": {"log10_prefactor_per_second_at_250_C": 16.2, "log10_rate_constant_per_second": {"r²SCAN+rVV10": [7.5, 8.9], "rev-vdW-DF2": [8.2, 9.8, 10.8], "optB88-vdW": [5.8, 7.8, 9.1]}}}, "other_reactions": [{"equation": "TiCl₄ → TiCl₃* + Cl*", "notes_on_the_results": {"doubts": ["At 250 °C its product mostly falls back."]}}], "notes_on_the_results": {"doubts": ["The bound precursor is partly or wholly an ion, with no bond to the face or the layer. Such ions repel, so this binding holds only for about one to a cell, and doesn't show that they would fill the sites. No hybrid checked that transfer of charge, which semilocal functionals tend to overstate."]}}, "TiO₂": {"note": "These take the layer as given, though r²SCAN+rVV10 doesn't show it to stay at 250 or 350 °C.", "cell": "1.46 nm², with 153 atoms in the slab and its layer, 1×1 k-points and a cutoff of 540 eV", "not_searched": ["The clean face's reaction TiCl₄ → TiCl₃* + Cl* wasn't searched here.", "The products of an attack at the O that anchors the inhibitor, with a ligand going to the face's Ti didn't keep their bonds as DFT relaxed them."], "whole_molecule": {"held_by": "bonding of its Ti to the face's O, bonding of its Ti to an inhibitor's O and hydrogen bonding of its Cl to the face's H", "shortest_distances_Å": {"its Cl to the face's H": 2.03, "its Ti to an inhibitor's O": 2.28, "its Ti to the face's O": 2.04}, "height_of_its_Ti_above_the_undisturbed_layer's_highest_heavy_atom_Å": -2.0, "bader_charge_of_the_bound_molecule_e": -0.16, "binding_energy_eV": {"r²SCAN+rVV10": -1.18, "rev-vdW-DF2": -0.91, "optB88-vdW": -1.2, "HSE06-D3(BJ)": -1.44, "ωB97M-V": -1.25, "spread": "0.53 eV (45%)"}, "vibrations": "estimated", "desorption": {"log10_prefactor_per_second_at_250_C": 17.6, "log10_rate_constant_per_second": {"r²SCAN+rVV10": [3.5, 6.2, 8.0], "rev-vdW-DF2": [6.6, 8.7, 10.1], "optB88-vdW": [6.0, 7.8], "HSE06-D3(BJ)": [0.4, 3.7, 5.9], "ωB97M-V": [2.7, 5.5, 7.5]}}}}}, "precursor_on_a_layer_with_one_molecule_missing": {"TiN(100)": {"cell": "1.78 nm², with 230 atoms in the slab and its layer, 2×2 k-points and a cutoff of 540 eV", "doubts": ["Some of these results are doubtful; see the notes after them."], "whole_molecule": {"held_by": "the charge that it has traded with the surface, with no bond or hydrogen bond, going by distances", "shortest_distances_Å": {"its Cl to an inhibitor's H": 2.84}, "height_of_its_Ti_above_the_undisturbed_layer's_highest_heavy_atom_Å": 3.3, "bader_charge_of_the_bound_molecule_e": -0.58, "binding_energy_eV": {"r²SCAN+rVV10": -0.99, "rev-vdW-DF2": -0.77, "optB88-vdW": -0.96, "spread": "0.22 eV (22%)"}, "vibrations": "estimated", "desorption": {"log10_prefactor_per_second_at_250_C": 16.2, "log10_rate_constant_per_second": {"r²SCAN+rVV10": [5.8, 7.8, 9.1], "rev-vdW-DF2": [8.4, 9.9, 10.9], "optB88-vdW": [6.1, 8.0, 9.3], "spread": [2.6, 2.1, 1.8]}}}, "notes_on_the_results": {"doubts": ["The whole precursor binds more strongly once it has entered between the inhibitors, which is listed as a reaction.", "The bound precursor is partly or wholly an ion, with no bond to the face or the layer. Such ions repel, so this binding holds only for about one to a cell, and doesn't show that they would fill the sites. No hybrid checked that transfer of charge, which semilocal functionals tend to overstate."]}}, "TiO₂": {"note": "These take the layer as given, though r²SCAN+rVV10 doesn't show it to stay at 250 or 350 °C.", "cell": "1.46 nm², with 141 atoms in the slab and its layer, 1×1 k-points and a cutoff of 540 eV", "not_searched": ["The clean face's reaction TiCl₄ → TiCl₃* + Cl* wasn't searched here."], "whole_molecule": {"held_by": "bonding of its Ti to the face's O, bonding of its Cl to the face's Ti and hydrogen bonding of its Cl to the face's H", "shortest_distances_Å": {"its Cl to the face's Ti": 2.65, "its Ti to the face's O": 1.94}, "height_of_its_Ti_above_the_undisturbed_layer's_highest_heavy_atom_Å": -2.7, "bader_charge_of_the_bound_molecule_e": -0.18, "binding_energy_eV": {"r²SCAN+rVV10": -0.95, "rev-vdW-DF2": -0.67, "optB88-vdW": -0.97, "HSE06-D3(BJ)": -1.22, "ωB97M-V": -1.0, "spread": "0.55 eV (58%)"}, "vibrations": "estimated", "desorption": {"log10_prefactor_per_second_at_250_C": 17.3, "log10_rate_constant_per_second": {"r²SCAN+rVV10": [5.8, 8.0, 9.5], "rev-vdW-DF2": [9.2, 10.8, 11.8], "optB88-vdW": [5.6, 7.9, 9.4], "HSE06-D3(BJ)": [2.6, 7.3], "ωB97M-V": [7.6, 9.1]}}}, "fastest_reaction_by_r²SCAN+rVV10_at_250_C": {"equation": "O–H* + TiCl₄ → O–TiCl₃* + HCl", "sort": "exchange of its Cl with the face's O–H", "lengths_at_its_top_Å": {"O–H, parting": 1.27, "H–Cl, forming": 1.49, "Ti–O, forming": 1.81}, "reaction_energy_with_the_by_product_in_the_gas_eV": {"r²SCAN+rVV10": -0.4, "rev-vdW-DF2": -0.31, "optB88-vdW": -0.53, "HSE06-D3(BJ)": -0.73, "ωB97M-V": -0.57, "spread": "0.42 eV (105%)"}, "desorption_barrier_of_the_by_product_eV": {"r²SCAN+rVV10": 0.37, "rev-vdW-DF2": 0.35, "optB88-vdW": 0.39, "HSE06-D3(BJ)": 0.4, "ωB97M-V": 0.31, "spread": "0.09 eV (24%)"}, "vibrations": "calculated and from the clean face and estimated", "log10_prefactor_per_second_at_250_C": 13.1}, "other_reactions": [{"equation": "O–H* + TiCl₄ → O–TiCl₃* + HCl, at another place", "doubts": ["Some of these results are doubtful; see the notes after them."], "r²SCAN+rVV10": {"reaction_energy_with_the_by_product_in_the_gas_eV": -0.09}, "notes_on_the_results": {"doubts": ["Other bonds changed too, or an inhibitor was pushed up, and the energies include that."]}}], "notes_on_the_results": {"doubts": ["The precursor binds less strongly here than on the full layer. That layer's pose was tried here too, less the missing molecule, and did worse than there."]}}}, "comparison": {"about": "These are calculated steps on ideal slabs, and no forecast of whether or where a film grows, even where the methods agree. A rule that we built on such steps called 22 of 50 published cases of selective deposition rightly (44%), where always saying “no selectivity” gets 25. What follows comes from the same states as the rates above. The precursor's uptake is how often an empty site gains it for at least a second. Where the bound molecule stays that long, every collision is assumed to count, less any that a calculated saddle before that state turns back. Otherwise it's the collisions times the chance of its likeliest reaction that leaves its central atom there. It has a range where a product can fall back or carry that atom off, or where the whole molecule, if it ignored its neighbours, would fill most sites but leaves within a second, as the further step that uses that state up takes a second or no time. Where r²SCAN+rVV10 has a by-product leave within that second, its calculated exit is the further step, and gives no range. By our own criterion the inhibitor stays where a lone molecule takes the layer's form within 100 s at 100 Pa, and then can't return to the gas within a second. A form that loses an H to a metal, or an acidic one to a bare metallic nitride's N or a metal's adsorbed O (whose hop to the metal is assumed), stays instead unless it's over 0.2 eV uphill in free energy, with that H adsorbed or gone as H₂ at 0.1 Pa, and always where we lack the H's energy. The layer is then taken to be complete, unless heat removes one of its molecules, or takes one over the top of a scission on a metal (other than a β hydrogen's), within a second, which may only thin it, and the precursor then has no rate. Nor has it where a form that wouldn't last crosses such a top, or loses one of two fragments other than H, sooner than it returns to the gas. Otherwise, where no form stays the surface is taken to be clean, though a few molecules may still break there, and where only another form does, whose layer wasn't calculated, the precursor has no rate. A layer is full by our own cut-off on what a further molecule gains, and a missing molecule's site is as it was before the inhibitor came. Further bonds, cross-links and reactions of a molecule's leftover ligands are left out, and only a few sorts of loss were searched. A form that has given off a by-product is assumed not to return, though on a hydroxylated oxide it might, by taking a neighbouring OH's proton.", "the_inhibitor's_fate": {"TiN(100)": {"note": "These leave out its decomposition, which has no calculated rate.", "r²SCAN+rVV10": ["stays unless it decomposes", "stays unless it decomposes", "stays unless it decomposes"], "rev-vdW-DF2": ["stays unless it decomposes", "stays unless it decomposes", "stays unless it decomposes"], "optB88-vdW": ["stays unless it decomposes", "stays unless it decomposes", "stays unless it decomposes"]}, "TiO₂": {"rev-vdW-DF2": ["thins or decomposes", "thins or decomposes", "thins or decomposes"], "optB88-vdW": ["stays", "thins or decomposes", "thins or decomposes"], "ωB97M-V": ["stays", "thins or decomposes", "thins or decomposes"]}}, "log10_of_the_precursor's_uptake_on_TiN(100)_over_that_on_TiO₂": {"without the inhibitor": {"r²SCAN+rVV10": [0.0, 0.0, 0.0], "rev-vdW-DF2": [0.0, 0.0, 0.0], "optB88-vdW": [0.0, 0.0, 0.0], "spread": [0.0, 0.0, 0.0]}}, "at_250_C": {"without the inhibitor": "By r²SCAN+rVV10, on TiN(100) the precursor binds by 4.4 eV and stays, and is assumed to be taken up at every collision, which is an upper limit, as any barrier on its way in is left out. On TiO₂ the precursor is taken up by reacting (O–H* + TiCl₄ → O–TiCl₃* + HCl), at about 10^4 s⁻¹. On TiO₂ part of that reaction's way has no calculated top, so the rate may be too high. Its calculated uptake is within tenfold on the two by all 3 methods. It's over 1 s⁻¹ on both by all 3 methods."}}}